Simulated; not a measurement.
{"formula": "Y3MgPt8", "space_group": "R3m", "property": "electric field gradients and quadrupole couplings", "method": {"name": "r²SCAN", "program": "dft", "known_error": "These runs use's own PAW data, which differ from the ground state's."}, "notes": ["The gradients are for atoms at rest. Vzz is the tensor's principal value of largest size. A coupling is the size of eQVzz/h, for the isotope's tabulated quadrupole moment Q (Stone, IAEA, INDC(NDS)-0833, 2021). A site's number counts its element's sites in the structure's order.", "Spin–orbit coupling is left out, which can move the gradients at and beside Pt. In our tests it moved some heavy elements' by next to nothing, and Bi's in Bi₂Se₃ by over half."], "caution": "Some of these results are doubtful; see the notes after them.", "structure": {"cell": {"a": 5.376, "c": 26.332}, "sites": [["Y", "3a", 0, 0, 0], ["Y", "3a", 0, 0, 0.1275], ["Y", "3a", 0, 0, 0.512], ["Mg", "3a", 0, 0, 0.6356], ["Pt", "3a", 0, 0, 0.3168], ["Pt", "3a", 0, 0, 0.8171], ["Pt", "9b", 0.1668, 0.8332, 0.4006], ["Pt", "9b", 0.1676, 0.8324, 0.9005]], "relaxed_in": "r²SCAN", "starting_structure": "a calculated one from the Alexandria database"}, "values": {"sites": {"Y1": {"Vzz_1e21_V_per_m2": -0.4, "asymmetry": 0.0}, "Y2": {"Vzz_1e21_V_per_m2": 0.71, "asymmetry": 0.0}, "Y3": {"Vzz_1e21_V_per_m2": 2.29, "asymmetry": 0.0}, "Mg": {"Vzz_1e21_V_per_m2": -0.36, "asymmetry": 0.0, "isotope": "25Mg", "quadrupole_coupling_size_MHz": 1.74, "highest_NQR_line_MHz": 0.522}, "Pt1": {"Vzz_1e21_V_per_m2": -23.8, "asymmetry": 0.0, "Vzz_axis": "along c"}, "Pt2": {"Vzz_1e21_V_per_m2": -27.3, "asymmetry": 0.0, "Vzz_axis": "along c"}, "Pt3": {"Vzz_1e21_V_per_m2": -25.4, "asymmetry": 0.05, "Vzz_axis": "at 35° to its shortest bond (to Pt)"}, "Pt4": {"Vzz_1e21_V_per_m2": -26.2, "asymmetry": 0.05, "Vzz_axis": "at 35° to its shortest bond (to Pt)"}}}, "ground_state": {"method": "r²SCAN", "program": "dft", "energy_above_hull_meV_per_atom": 38, "magnetic_order": "none"}, "notes_on_the_results": {"notes": ["By Löwdin's projections in the DFT code, Pt2's d orbitals hold 8.99 electrons, and dxy + dx²−y² − (dxz + dyz)/2 − dz² is +0.11, with z along the axis of Vzz; Pt3's d orbitals hold 9.01 electrons, and dxy + dx²−y² − (dxz + dyz)/2 − dz² is +0.11, with z along the axis of Vzz; Pt4's d orbitals hold 9.00 electrons, and dxy + dx²−y² − (dxz + dyz)/2 − dz² is +0.12, with z along the axis of Vzz. These counts move charge from anions to cations, so they compare only between sites with like neighbours, and to about 0.03 electron. A positive imbalance makes Vzz more positive, but uneven p orbitals, which aren't counted, often outweigh it.", "The gradient at Pt1, Pt2, Pt3 and Pt4 is what is left of large parts that cancel.", "At Y1, Y2, Y3 and Mg, a coarser mesh of k-points may change the gradient by up to a quarter, or by 0.04 × 10²¹ V/m² where it is small.", "We haven't compared a gradient at Pt1, Pt2, Pt3 and Pt4 with measurement, so the known error doesn't cover it."]}, "run_times": {"this_property": ["r²SCAN single point with electric field gradients (12 atoms, 864 k-points): 2.8 min on 4 vCPUs (Intel Xeon).", "r²SCAN single point with electric field gradients on a coarser k-mesh as a check (12 atoms, 500 k-points): 92 s on 4 vCPUs (Intel Xeon).", "r²SCAN single point (12 atoms, 500 k-points): 59 s on 4 vCPUs (AMD EPYC).", "Together these used 21 vCPU-minutes."]}}